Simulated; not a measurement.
{"formula": "Y4MgCo", "space_group": "F-43m", "property": "Bader charges", "method": {"name": "r²SCAN, with Bader's analysis of the density", "program": "our DFT code", "known_error": "In our tests on over 100 crystals, our DFT code's and VASP's mean charges of an element differed by 0.01 e in the median, and by about 0.3 e at most, in perchlorates, where our DFT code's match a calculation with all the electrons."}, "notes": ["Sites are numbered by element in the order of the structure's list, and are given only where an element's atoms differ by 0.05 e or more.", "A range is over the atoms of one site, which the magnetic order or its distortion makes unlike.", "A Bader charge is not an oxidation state: in a salt it's usually smaller, and in an alloy it also counts how the atoms share the space.", "Our own script averages the atoms' charges, and gives any maximum of the density on a bond between two like atoms of a non-metal or metalloid to those atoms.", "Electrons between the atoms, as in an electride, count as an atom's unless the density has a maximum there.", "The remaining notes are on the crystal's structure and ground state.", "r²SCAN puts the magnetic metals Cr, Fe and Co too low in energy beside many of their compounds, so one that has been made can seem unstable, most of all where that element is among its competing phases.", "r²SCAN can give a metal moments that are too large, or that the real one lacks, and can choose the wrong order."], "caution": "Some of these results are doubtful; see the notes after them.", "values": {"mean_charges_e": {"Y": 0.96, "Mg": null, "Co": -2.57}, "charges_of_unlike_sites_e": {"Y1": 1.17, "Y2": {"from": 0.68, "to": 0.73}, "Y3": 1.05}, "mean_basin_volumes_Å3": {"Y": 23.1, "Mg": 28.3, "Co": 32.8}, "electrons_outside_the_atoms_per_formula_unit": null}, "structure": {"cell": {"a": 13.655}, "sites": [["Y", "16e", 0.0943, 0.0943, 0.0943], ["Y", "24f", 0.3118, 0, 0], ["Y", "24g", 0.5631, 0.25, 0.25], ["Mg", "16e", 0.3285, 0.3285, 0.3285], ["Co", "16e", 0.8901, 0.8901, 0.8901]], "relaxed_in": "r²SCAN", "starting_structure": "a calculated one from the Materials Project"}, "ground_state": {"method": "r²SCAN", "program": "our DFT code", "energy_above_hull_meV_per_atom": 19, "magnetic_order": "antiferromagnetic"}, "notes_on_the_results": {"notes": ["The density has maxima away from the nuclei, whose 0.57 electrons per formula unit belong to no atom.", "Some are so faint that a small change of the density could remove them. Mg has −0.69 e with them and about −1.01 without, so its charge is not settled.", "The basins leave out 4% of the cell, where the density is under 0.001 electrons per bohr³ or belongs to no atom."]}, "run_times": {"this_property": ["Our DFT code, r²SCAN single point with Bader charges (48 atoms, 108 k-points, spin-polarised): 12 min on 16 vCPUs (AMD EPYC)."]}}